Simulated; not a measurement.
{"formula": "C10H7ClO", "space_group": "Pna2_1", "property": "electric field gradients and quadrupole couplings", "method": {"name": "r²SCAN+rVV10", "program": "dft", "known_error": "In our tests on 74 crystals, 83 quadrupole couplings of various elements lay typically 10% from the measured ones, and within 25% four times in five, though small ones can be far off."}, "notes": ["The gradients are for atoms at rest. Vzz is the tensor's principal value of largest size. A coupling is the size of eQVzz/h, for the isotope's tabulated quadrupole moment Q (Stone, IAEA, INDC(NDS)-0833, 2021). A site's number counts its element's sites in the structure's order.", "Our tests had no ²H. Where water or a CH₃, NH₃ or NH₄ group turns, a measured coupling is an average, and can be far smaller.", "The remaining notes are on the crystal's structure and ground state.", "In a crystal of molecules, the gap in r²SCAN+rVV10 was typically 35 to 45% narrower than by G₀W₀ in our tests."], "caution": "Some of these results are doubtful; see the notes after them.", "structure": {"cell": {"a": 11.571, "b": 16.716, "c": 3.941}, "sites": [["C", "4a", 0.0522, 0.1524, 0], ["C", "4a", 0.0704, 0.6073, 0.1158], ["C", "4a", 0.0955, 0.2288, 0.0779], ["C", "4a", 0.1131, 0.0857, 0.0968], ["C", "4a", 0.1175, 0.531, 0.0549], ["C", "4a", 0.1289, 0.6751, 0.02], ["C", "4a", 0.1982, 0.237, 0.2475], ["C", "4a", 0.2184, 0.092, 0.2779], ["C", "4a", 0.2206, 0.5235, 0.8858], ["C", "4a", 0.2363, 0.6697, 0.8518], ["H", "4a", 0.029, 0.8537, 0.365], ["H", "4a", -0.013, 0.612, 0.2394], ["H", "4a", 0.0173, 0.0111, 0.8418], ["H", "4a", 0.0469, 0.2814, 0.0064], ["H", "4a", 0.0718, 0.4783, 0.1418], ["H", "4a", 0.0932, 0.7338, 0.0698], ["H", "4a", 0.2437, 0.965, 0.3331], ["O", "4a", 0.0743, 0.0098, 0.0293], ["Cl", "4a", 0.2522, 0.833, 0.8383]], "relaxed_in": "r²SCAN+rVV10", "starting_structure": "a measured one from the Crystallography Open Database"}, "values": {"sites": {"C1": {"Vzz_1e21_V_per_m2": 1.83, "asymmetry": 0.11}, "C2": {"Vzz_1e21_V_per_m2": 3.01, "asymmetry": 0.17}, "C3": {"Vzz_1e21_V_per_m2": 2.46, "asymmetry": 0.06}, "C4": {"Vzz_1e21_V_per_m2": -3.52, "asymmetry": 0.36}, "C5": {"Vzz_1e21_V_per_m2": 3.02, "asymmetry": 0.15}, "C6": {"Vzz_1e21_V_per_m2": 2.73, "asymmetry": 0.3}, "C7": {"Vzz_1e21_V_per_m2": 3.39, "asymmetry": 0.88}, "C8": {"Vzz_1e21_V_per_m2": 2.16, "asymmetry": 0.25}, "C9": {"Vzz_1e21_V_per_m2": 2.96, "asymmetry": 0.27}, "C10": {"Vzz_1e21_V_per_m2": 2.31, "asymmetry": 0.34}, "H1": {"Vzz_1e21_V_per_m2": 2.85, "asymmetry": 0.1, "isotope": "2H", "quadrupole_coupling_size_MHz": 0.197, "highest_NQR_line_MHz": 0.153}, "H2": {"Vzz_1e21_V_per_m2": 2.89, "asymmetry": 0.07, "isotope": "2H", "quadrupole_coupling_size_MHz": 0.2, "highest_NQR_line_MHz": 0.153}, "H3": {"Vzz_1e21_V_per_m2": 2.95, "asymmetry": 0.14, "isotope": "2H", "quadrupole_coupling_size_MHz": 0.204, "highest_NQR_line_MHz": 0.16}, "H4": {"Vzz_1e21_V_per_m2": 2.93, "asymmetry": 0.07, "isotope": "2H", "quadrupole_coupling_size_MHz": 0.202, "highest_NQR_line_MHz": 0.155}, "H5": {"Vzz_1e21_V_per_m2": 2.87, "asymmetry": 0.06, "isotope": "2H", "quadrupole_coupling_size_MHz": 0.199, "highest_NQR_line_MHz": 0.152}, "H6": {"Vzz_1e21_V_per_m2": 2.9, "asymmetry": 0.07, "isotope": "2H", "quadrupole_coupling_size_MHz": 0.2, "highest_NQR_line_MHz": 0.154}, "H7": {"Vzz_1e21_V_per_m2": 2.88, "asymmetry": 0.06, "isotope": "2H", "quadrupole_coupling_size_MHz": 0.199, "highest_NQR_line_MHz": 0.152}, "O": {"Vzz_1e21_V_per_m2": 14.4, "asymmetry": 0.75, "isotope": "17O", "quadrupole_coupling_size_MHz": 8.89, "highest_NQR_line_MHz": 2.45}, "Cl": {"Vzz_1e21_V_per_m2": 34.6, "asymmetry": 0.1, "Vzz_axis": "towards a neighbouring C", "isotope": "35Cl", "quadrupole_coupling_size_MHz": 68.5, "highest_NQR_line_MHz": 34.3}}}, "ground_state": {"method": "r²SCAN+rVV10", "program": "dft", "energy_above_hull_meV_per_atom": 195, "magnetic_order": "none"}, "notes_on_the_results": {"notes": ["Among the atoms of Cl, Vzz lies along 4 different directions.", "By Löwdin's projections, Cl's p orbital along the axis of Vzz holds 1.28 electrons, and the two across it 1.94 each on average. These counts move charge from anions to cations, so they compare only between sites with like neighbours, and to about 0.03 electron. In our tests such counts followed large changes of a gradient, but not always those of about 10%.", "Where the asymmetry is near 1, Vzz's sign and axis say little.", "The remaining notes are on the crystal's structure and ground state.", "Its volume ends 8% smaller than in the measured structure from which it began. The calculation leaves out thermal and zero-point expansion."]}, "run_times": {"this_property": ["r²SCAN+rVV10 single point with electric field gradients (76 atoms, 60 k-points): 43 s on 16 vCPUs (Intel Xeon).", "r²SCAN+rVV10 single point (76 atoms, 60 k-points): 57 s on 16 vCPUs (Intel Xeon).", "Together these used 27 vCPU-minutes."]}}